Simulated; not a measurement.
{"formula": "LaAgTe2", "space_group": "P-42_1m", "property": "relaxed structure and formation energy", "method": {"name": "r²SCAN+rVV10", "program": "dft"}, "notes": ["The values with spin–orbit coupling rest on a further run, with no atom moved. All the others leave it out.", "The hull is built from a list of measured and predicted phases of these elements, in the same method. Most of those were relaxed by a learned potential and then loosely by DFT, which in a few left the potential's cell as it was.", "In our tests the cohesive energies of 22 transition metals missed by 0.4 eV per atom on average, and a compound carries its elements' errors in proportion.", "The formation energy is relative to fcc Ag, double hcp La and trigonal Te.", "r²SCAN+rVV10 puts Cu's and Ag's filled d levels too high, so such a compound's gap is typically 0.6 to 1.1 eV too narrow, and can close."], "values": {"formation_energy_eV_per_atom": -1.146, "energy_above_hull_meV_per_atom": 85, "cohesive_energy_eV_per_atom": 4.25, "band_gap_eV": 1.27, "gap_is_direct": true, "least_direct_gap_eV": 1.27, "density_g_per_cm3": 6.33, "volume_Å3_per_atom": 32.95, "magnetic_order": "none", "formation_energy_with_spin_orbit_eV_per_atom": -1.139, "band_gap_with_spin_orbit_eV": 1.27, "least_direct_gap_with_spin_orbit_eV": 1.27, "dimensions_of_bonding": 3, "is_polar": false, "nearest_neighbours_Å": {"Ag–Te": 2.95, "La–Te": 3.12}, "neighbours": {"Ag": "4 Te at 2.95 Å [AgTe₄ tetrahedron, angles 101 to 127°]", "La": "6 Te (2 at 3.12, 2 at 3.17 and 2 at 3.26 Å) [LaTe₆ octahedron, angles 79 to 99°]", "Te": "2 Ag at 2.95 Å and 3 La (1 at 3.12, 1 at 3.17 and 1 at 3.26 Å)"}, "shortest_distances_of_other_pairs_Å": {"Ag–La": 3.82}, "lowest_mixture_of_other_formulas": [{"formula": "LaTe2", "space_group": "P4bm", "share_of_atoms": 0.75, "formation_energy_eV_per_atom": -1.642, "structure_is_from": "the Materials Project"}, {"formula": "Ag", "share_of_atoms": 0.25}], "energy_above_that_mixture_meV_per_atom": 85}, "structure": {"cell": {"a": 7.34, "c": 4.893}, "sites": [["Ag", "2a", 0, 0, 0], ["La", "2c", 0, 0.5, 0.2195], ["Te", "4e", 0.2007, 0.7007, 0.7323]], "relaxed_in": "r²SCAN+rVV10", "before_relaxation": {"source": "a calculated one from the Alexandria database", "space_group": "P-42_1m", "cell": {"a": 7.356, "c": 4.973}, "sites": [["Ag", "2a", 0, 0, 0], ["La", "2c", 0, 0.5, 0.2152], ["Te", "4e", 0.1997, 0.6997, 0.7311]]}}, "notes_on_the_results": {"notes": ["DFT reaches this structure both by itself and after a learned potential has taken the relaxation's first steps. No distortion of lower symmetry was looked for, except any that an order of spins or orbitals brings, so the crystal may be unstable against one.", "Through its 4 Te, Ag shares edges with 4 La, and corners with 4 Ag (Ag–Te–Ag 123°) and 4 La. Through its 6 Te, La shares edges with 4 Ag and 2 La, and corners with 4 Ag and 8 La (La–Te–La 127 to 134°).", "Another structure of this formula, one from Alexandria in space group P2_1/c, lies 79 meV per atom below the crystal. That structure has a formation energy of −1.225 eV per atom and 29.7 Å³ per atom, and is listed with 16 atoms in its primitive cell. On its own mesh of k-points, that structure's gap is 1.0 eV in r²SCAN+rVV10 (a full calculation, which looks between those k-points, may find it up to 1 eV narrower, or closed).", "No moments survive from a start with parallel spins.", "The band gap is direct, at Γ."], "on_the_method": {"known_error": "On compounds with a large volume per atom in our tests, it missed measured formation enthalpies by 0.06 eV per atom and volumes by 1.7% on average. Its competing phases and elements may have used any of our builds. Put on one zero, their energies agreed within 0.13 meV per atom in nine of ten, but about one magnetic run in fifty ended in another state."}}, "run_times": {"relaxation_and_ground_state": ["The learned potential PET-MAD, first guess at the structure, which DFT may not use (8 atoms): 12 s on 4 vCPUs (AMD EPYC).", "r²SCAN+rVV10 single point, 4 runs (8 atoms): from 11 s (24 k-points) to 26 s (45 k-points, spin-polarised) on 4 vCPUs (Intel Xeon), summing to 84 s.", "r²SCAN+rVV10 relaxation, 2 runs (8 atoms): 18 s (24 k-points, 4 steps) and 31 s (45 k-points, 6 steps) on 4 vCPUs (Intel Xeon).", "r²SCAN+rVV10 single point with band energies, 2 runs (8 atoms, 45 k-points): 11 s (bands at 3 k-points) and 21 s (bands at 33 k-points) on 4 vCPUs (Intel Xeon).", "r²SCAN+rVV10+SOC single point with band energies (8 atoms, 24 k-points, bands at 9 k-points): 5 s on 16 vCPUs (AMD EPYC).", "Together these used 13 vCPU-minutes."]}}